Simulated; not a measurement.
{"formula": "Ca2LaCu4Si4", "space_group": "Immm", "property": "electric field gradients and quadrupole couplings", "method": {"name": "r²SCAN", "program": "dft", "known_error": "In our tests on 74 crystals, 83 quadrupole couplings of various elements lay typically 10% from the measured ones, and within 25% four times in five, though small ones can be far off."}, "caution": "Some of these results are doubtful; see the notes after them.", "values": {"sites": null}, "structure": {"cell": {"a": 4.136, "b": 4.214, "c": 23.427}, "sites": [["Ca", "4i", 0, 0, 0.1513], ["La", "2b", 0, 0.5, 0.5], ["Cu", "4i", 0, 0, 0.4009], ["Cu", "4j", 0.5, 0, 0.2498], ["Si", "4i", 0, 0, 0.3019], ["Si", "4j", 0.5, 0, 0.4483]], "relaxed_in": "r²SCAN", "starting_structure": "a calculated one from the Open Quantum Materials Database"}, "ground_state": {"method": "r²SCAN", "program": "dft", "energy_above_hull_meV_per_atom": 16, "magnetic_order": "none"}, "notes_on_the_results": {"notes": ["The gradients are for atoms at rest. Vzz is the tensor's principal value of largest size, in 10²¹ V/m², and η its asymmetry. C_Q is the size of eQVzz/h, for ⁶³Cu, which has spin 3/2 and Q = −220 mb (Stone, IAEA, INDC(NDS)-0833, 2021). A site's number counts its element's sites in the structure's order. None is given as a value, since a gradient at Cu didn't settle.", "At Cu1, Vzz = +6.31 along b and η = 0.31, so ⁶³Cu has C_Q = 33.6 MHz and its NQR line at 17.1 MHz.", "The gradient at Cu2 didn't settle, since its Vzz of about +0.48 changes by 0.12 on a coarser mesh of k-points.", "By Löwdin's projections, Cu1's d orbitals hold 9.69 electrons, and dxy + dx²−y² − (dxz + dyz)/2 − dz² is −0.07, with z along the axis of Vzz. These counts move charge from anions to cations, so they compare only between sites with like neighbours, and to about 0.03 electron. A positive imbalance makes Vzz more positive, but uneven p orbitals, which aren't counted, often outweigh it.", "Vzz at other sites: Ca −0.42, La +6.70, Si1 −0.17, Si2 +2.66. Vzz at Si1 is unsure, since it changes much with the k-points.", "At another element's site that isn't called unsure, a coarser mesh of k-points may change the gradient by up to a quarter, or by 0.04 × 10²¹ V/m² where it is small."]}, "run_times": {"this_property": ["r²SCAN single point with electric field gradients (11 atoms, 880 k-points): 17 s on 16 vCPUs (AMD EPYC).", "r²SCAN single point with electric field gradients (11 atoms, 480 k-points): 27 s on 4 vCPUs (AMD EPYC).", "r²SCAN single point (11 atoms, 480 k-points): 48 s on 4 vCPUs (AMD EPYC).", "Together these used 9.5 vCPU-minutes."]}}